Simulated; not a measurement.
{"formula": "AgBr", "space_group": "Fm-3m", "property": "the band gap in the modified Becke–Johnson potential, a semilocal stand-in for a hybrid", "method": {"name": "the mBJ potential, starting from the crystal as relaxed in r²SCAN", "program": "VASP 6.6.1", "run_in": "mBJ", "in_general": "Tran and Blaha's potential (2009) is made for gaps. It is self-consistent on the ground state's structure and magnetic order, without spin–orbit coupling. In our tests against measured gaps, it erred by 0.2 eV without bias for 29 common s–p semiconductors, where r²SCAN was 0.55 too low. mBJ averaged 0.7 too low for wide-gap insulators, 0.4 for empty d shells and 1.3 for copper(I). Open d shells can be far off. VASP gives the potential and its levels, and our own scripts find the band edges.", "caveats": ["The authors of mBJ fitted its two parameters to the measured band gaps of 23 solids, and this crystal may have been among them."]}, "structure": {"cell": {"a": 5.785}, "sites": [["Ag", "4a", 0, 0, 0], ["Br", "4b", 0.5, 0.5, 0.5]], "relaxed_in": "r²SCAN", "starting_structure": "a measured one from the Crystallography Open Database"}, "values": {"band_gap_in_mBJ_in_eV": 2.65, "excess_of_the_least_direct_gap_over_the_band_gap_in_mBJ_in_eV": 1.81}, "notes_on_the_results": {"notes": ["Band gap in mBJ, by VASP, on the structure that r²SCAN gave: 2.65 eV, indirect, from L to Γ. The least direct gap is 4.47 eV, at a point near k = (0.11, 0.11, 0). Here k is in the reciprocal axes of the conventional cell.", "The potential's strength c, which follows from the cell's mean of |∇ρ|/ρ, is 1.32. Becke and Johnson's own potential has c = 1.", "Band gap in r²SCAN itself, by our DFT code in the ground state: 1.29 eV, indirect, from L to Γ."]}, "run_times": {"this_calculation": ["VASP, mBJ ground state and band-edge search (2 atoms, 6×6×6 k-mesh): 76 s on 16 vCPUs (AMD EPYC)."]}}